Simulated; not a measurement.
{"material": "amorphous Mg₀.₈P₀.₂O₁.₃ on InAs", "family": "amorphous insulators on silicon, germanium and other cubic channels", "design": {"channel": "InAs", "host": "Mg", "guest": "P", "share": 0.2, "nitrogen": 0}, "what": "band alignment of amorphous Mg₀.₈P₀.₂O₁.₃ and InAs(001), as the mean of 10 stacks", "method": "A stack is periodic, with two abrupt interfaces on InAs(001), and has no native oxide, interlayer, hydrogen or fixed charge. Both of the channel's faces end in In. The insulator has just enough extra anions to take the electrons of the faces' cut bonds. The insulator was melted and quenched between the faces by the learned potential PET-MAD, with every mass set to 25 u, under restraints that keep the channel whole, its back bonds free of anions, the anions apart and the film unpolarised. Then r²SCAN relaxed it for up to about eight steps at one k-point, with the channel's inner planes held, and lined up the two sides by the potentials at their atoms. The insulator's edges are medians over 6 cells of the glass alone, which PET-MAD quenched and r²SCAN relaxed. They are from PBE0 with 1/ε∞ of exact exchange, in one snapshot of PET-MAD's zero-point and 300 K vibrations. The channel's edges are HSE06's at r²SCAN's lattice, with the valence edge raised as spin–orbit coupling raises r²SCAN's. The code is our DFT code, but for the channel's lattice and spin–orbit shift and the glass's ε∞, which are VASP's. The optical permittivity is from r²SCAN in VASP.", "check_against_measurements": {"summary": "This method failed its check, against internal photoemission from one group on 12 channels and photoemission from seven groups on silicon. Between channels, a change in the insulator's conduction edge over the channel's valence edge was 0.68 eV off (root mean square), where 0.5 was allowed and predicting no change gives 0.70. A change of insulator was 0.69 eV off for electrons, against 0.64, and 0.87 for holes, against 0.92. Without silica, both were about twice as far off as predicting no change. Against internal photoemission, the conduction edges of insulators other than silica lay 0.5 eV too low on silicon, on average, and 0.5 eV too high on germanium. Barriers for holes were 0.7 eV too high on average, and Al₂O₃'s and HfO₂'s on silicon 0.9 to 2.3 eV too high. Nine of the alloy channels weren't compared, SiGe among them. The channel's gap, which the barrier for electrons subtracts, is unchecked, as are the density, the permittivity and the bonds.", "properties": {}}, "caveats": ["The potential feels no long-range field, and it sets where the ions near the interface end up, and so the interface's dipole. Melting eight pairs again in r²SCAN moved their mean barriers by up to 0.7 eV, and the standard errors leave that out.", "A stack has a gap if r²SCAN gives it over 0.3 eV at its one k-point. The others are averaged in, and the mean is unsound if they are the majority.", "By our own rule, a cell is partly crystallised if its cations' strongest Bragg peak is over half a perfect crystal's. Glassy ones have 0.15 to 0.4 of it, and some lie between.", "The hybrid's gaps of these glasses can miss those of real films by about 2 eV either way. Silica's is 9.9 eV against a measured 8.9 (Afanas'ev and Stesmans, 2000)."], "percent_of_stacks_with_a_gap": 100.0, "channel_gap_ev": 0.236, "values": {"electron_barrier_ev": 3.631, "hole_barrier_ev": 3.005, "insulator_gap_ev": 6.872, "density_g_cm3": 2.751, "optical_permittivity": 2.558}, "standard_errors_of_sampling": {"electron_barrier_ev": 0.127, "hole_barrier_ev": 0.116, "insulator_gap_ev": 0.101, "density_g_cm3": 0.029, "optical_permittivity": 0.014}, "standard_deviation_between_stacks_ev": 0.308, "with_the_glass_edges_from": {"r2scan": {"electron_barrier_ev": 2.704, "hole_barrier_ev": 1.013}, "hse06": {"electron_barrier_ev": 2.944, "hole_barrier_ev": 1.827}, "dielectric_dependent_pbe0_at_rest": {"electron_barrier_ev": 3.713, "hole_barrier_ev": 3.168}}, "partly_crystallised_but_counted_with_the_rest": {"stacks": "0 of 10", "cells_of_the_glass": "0 of 6"}, "definitions": "The barrier for holes is the channel's valence edge less the insulator's, and that for electrons is the insulator's conduction edge less the channel's. By our own rule, the glass's valence edge passes over one filled level for every 20 anions, which in oxides usually puts it 0.2 to 0.7 eV under the highest, and with nitrogen can put it further. Its conduction edge passes over up to as many empty levels that are spread over fewer than ten atoms.", "run_times": ["r²SCAN and HSE06 on the channel's crystal in our DFT code (8 atoms): 52 s on 16 vCPUs (AMD EPYC).", "melt, quench and vibrations of the glass with PET-MAD, 6 runs (115 atoms): 2,788 to 2,899 s each on 4 vCPUs (AMD EPYC).", "r²SCAN relaxation of the glass in our DFT code, 6 runs (115 atoms): 151 to 711 s each on 16 vCPUs (AMD EPYC, Intel Xeon).", "levels of the glass in our DFT code, once with HSE06 and twice with dielectric-dependent PBE0, 6 runs (115 atoms): 219 to 520 s each on 16 vCPUs (AMD EPYC, Intel Xeon).", "melt and quench of the insulator on the channel with PET-MAD, 10 runs (284 atoms): 658 to 1,553 s each on 16 vCPUs (AMD EPYC, Intel Xeon).", "r²SCAN relaxation of the stack in our DFT code, 10 runs (284 atoms): 300 to 1,364 s each on 16 vCPUs (AMD EPYC, Intel Xeon)."]}